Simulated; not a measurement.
{"film": "silicon-rich hydrogenated amorphous silicon nitride (SiN:H) with 13% H", "guest": "Au", "charge": "0", "method": "Plane-wave PAW DFT in our DFT code, at Γ, in fixed periodic cells with one added atom of the guest. Many starts were proposed by a learned potential, and r²SCAN found every structure here, with a cutoff of 330 eV, coarse grids and a held total spin. Energies are single points at those structures, with a free spin and the program's search for lower electronic states, in r²SCAN, r²SCAN+rVV10 and PBEsol at 570 eV, and in HSE06 and DD-PBE0 at 510 eV. (The cutoffs are smooth, and the program's warnings quote their upper ends, 10% higher.) Another method may prefer another site, spin or path than r²SCAN's. DD-PBE0 is PBE0 with 1/ε∞ of exact exchange, here 0.25. A full shell with a wide gap was tested for a magnetic state only in r²SCAN. There is no spin–orbit coupling, and no thermal or zero-point term. A cell's highest filled and lowest empty Kohn–Sham levels are given where they lie at the guest, shifted for its images, which can put them outside the gap.", "cells": "The film is modelled by 5 periodic cells, with no surface, which were chosen from 12 for a low energy and a wide gap. Each was built from chosen groups, with no dangling bond, by Wooten, Winer and Weaire's bond switching on our own rough springs, at a chosen 2.6 g/cm³, so its chemistry is assumed, and a deposited film has more defects. The learned potential PET-MAD-S 1.6 then relaxed each, with or without a brief anneal, and kept whichever of 50 or more local disturbances lowered it, and r²SCAN+rVV10 relaxed it to zero stress. This record uses 2 of them.", "check_against_measurements": "This film and charge haven't been checked. In the method's main check, which it missed, singly charged ions' barriers in SiO₂ and As₂Se₃ were about a quarter too low. Six looser comparisons were from 56% too low to 31% too high, and four disputed or doubtful measurements were missed by factors of 2 to 9.", "known_errors": "Cells' barriers scatter by a median 21% of their mean. A missed chain leaves a barrier too high, and a missed site too low. Searched twice as hard from another seed, 11 barriers under 2.8 eV moved by a mean of 7% (37% at worst). Higher ones are usually too high: 11 moved by a mean of 12% (39% at worst), mostly downwards. The RPA, at r²SCAN's structures, differed from 113 full shells' barriers by a mean of 4%, and VASP's r²SCAN from 14 barriers by 1%. In cells four times as large, 9 barriers at charge +1 moved by a mean of 1.4%, and 3 other saddles weren't found again. Real films have rarer and deeper traps, and other defects, than a few small cells do.", "film_alone": {"atoms_in_a_cell": {"Si": 52, "N": 56, "H": 16}, "density_g_per_cm3": 2.63, "r²SCAN_permittivity_at_Γ_as_a_median_of_three_cells": {"static": 7.06, "optical": 4.07}, "gap_at_Γ_eV": {"r²SCAN": 2.62, "r²SCAN+rVV10": 2.59, "PBEsol": 2.21, "HSE06": 3.29, "DD-PBE0": 4.03}, "flaws_summed_over_these_cells": {"Si with 3 bonds": 2}}, "definitions": "A cell's barrier is the highest top on the lowest chain of hops found that takes the guest from its lowest site to a site at least 10 Å away, and counts from the lowest site. The search, in r²SCAN, pulled the guest from the low sites in many directions, ran elastic bands between some of them, converged the saddles that mattered, and relaxed to both sides of each. The other methods were run only at the first site and r²SCAN's one or two highest tops, so they can miss their own highest. It's that atom's own barrier, with no field and no other defect. The charge is the whole cell's, and the barrier has no correction for its images. The film's strain energy is that of its atoms as they stand, with the guest taken away, over the untouched film. Its lasting change compares the last site with the first, each emptied and relaxed. Two of the film's atoms count as bonded up to 0.33 Å over their covalent radii's sum, unless both are Si, Ge, B or P and they share two or more N, O or C neighbours. A bond is listed as broken or made only if their distance also changes by over 0.5 Å, and a metal's contacts with metals, Si or Ge aren't listed.", "this_charge's_mean_energy_over_the_stablest_at_mid-gap_eV": {"r²SCAN": 0.29, "HSE06": 0.17}, "mean_barrier_eV": {"r²SCAN": 2.49, "r²SCAN+rVV10": 2.48, "PBEsol": 2.13, "HSE06": 2.44, "DD-PBE0": 2.46}, "methods_spread_percent_of_r²SCAN's": 14, "methods_agree_on_the_cells'_order": true, "rates": {"about": "log₁₀ of the rate a second of such a move, from each method's mean barrier, with an assumed prefactor of 10¹³ a second, no field, and the film and the charge unchanged. An error of 0.2 eV is 1.5 powers of ten at 400 °C.", "100 °C": {"r²SCAN": -20.6, "r²SCAN+rVV10": -20.5, "PBEsol": -15.8, "HSE06": -20.0, "DD-PBE0": -20.2, "r²SCAN's_slowest_and_fastest_cells": [-31.4, -9.9]}, "400 °C": {"r²SCAN": -5.6, "r²SCAN+rVV10": -5.6, "PBEsol": -2.9, "HSE06": -5.3, "DD-PBE0": -5.4, "r²SCAN's_slowest_and_fastest_cells": [-11.6, 0.3]}}, "by_cell": {"cell 1": {"search": "111 pulls and 7 bands met 56 sites and 12 converged saddles, in 5,349 force calls, of which the last 3,885 gained little or nothing.", "barrier_eV": {"r²SCAN": 1.7, "r²SCAN+rVV10": 1.68, "PBEsol": 1.59, "HSE06": 1.73, "DD-PBE0": 1.74}, "r²SCAN": {"lowest_site": {"film's_bonds_changed": {"broken": {"Si–Si": 1}}, "neighbours_Å": "Si 2.30, Si 2.38, N 2.45", "cell's_moment_μB": 1.0, "guest's_Hirshfeld_moment_μB": 0.37, "highest_filled_level": {"over_the_film's_valence_edge_eV": 1.43, "share_on_the_guest": 0.35}, "lowest_empty_level": {"over_the_film's_valence_edge_eV": 2.4, "share_on_the_guest": 0.27}, "film's_strain_energy_eV": 2.1, "atoms_within_3.6_Å_of_the_guest_xyz": "Si 0.45 -1.91 1.21; Si 0.38 1.16 2.05; N -0.78 2.16 -0.85; H -0.06 -3.02 0.38; N -2.97 0.81 0.29; Si 0.60 3.04 -0.17; N -1.14 0.63 2.86; Si -2.62 0.12 1.94; N 0.34 2.88 1.53; N 2.15 -2.09 1.39; N 2.04 2.41 -1.07; Si -2.36 2.39 -0.07; N -2.56 -1.56 1.55; N 3.35 0.56 0.79"}, "highest_top": {"distance_from_the_lowest_site_Å": 9.8, "film's_bonds_changed_since_then": {"made": {"Si–Si": 1}}, "neighbours_Å": "H 1.76, N 2.51, Si 2.66, Si 2.78", "cell's_moment_μB": 1.0, "guest's_Hirshfeld_moment_μB": 0.36, "highest_filled_level": {"over_the_film's_valence_edge_eV": 1.21, "share_on_the_guest": 0.34}, "lowest_empty_level": {"over_the_film's_valence_edge_eV": 1.91, "share_on_the_guest": 0.33}, "film's_strain_energy_eV": 0.88, "atoms_within_3.6_Å_of_the_guest_xyz": "H -1.64 0.19 -0.62; N 2.16 1.27 0.05; Si 0.80 2.53 0.14; Si 2.36 0.18 1.46; N 1.00 0.22 2.64; Si -2.06 0.16 -2.10; N -0.94 2.93 -0.12; N -1.27 -2.64 -1.28; N 1.16 -2.09 -2.34; N -0.98 -0.60 -3.20; N 3.03 -1.39 1.09; Si -0.50 -2.18 -2.74"}, "hops": [{"top_eV": 1.07, "top_is": "the highest point of a pull or a band, as no saddle converged", "neighbours_at_the_top_Å": "H 2.15", "next_site_eV": 0.91, "neighbours_there_Å": "H 2.23, N 2.52, Si 2.55", "guest_moves_Å": 3.9, "film's_largest_move_Å": 1.2, "lesser_sites_passed": 1}, {"top_eV": 1.34, "neighbours_at_the_top_Å": "H 1.82", "next_site_eV": 1.0, "neighbours_there_Å": "H 1.95", "guest_moves_Å": 4.5, "film's_largest_move_Å": 0.5}, {"top_eV": 1.7, "neighbours_at_the_top_Å": "H 1.76, N 2.51, Si 2.66, Si 2.78", "next_site_eV": 1.29, "neighbours_there_Å": "H 1.66, N 2.12, Si 2.41", "guest_moves_Å": 3.5, "film's_largest_move_Å": 3.0, "lesser_sites_passed": 1}], "film's_bonds_changed_at_the_end": {"broken": {"Si–N": 1}, "made": {"Si–Si": 1}}, "lasting_change_in_the_film_eV": 0.0}}, "cell 2": {"search": "5 paths that a learned potential proposed, 428 pulls (13 of them drawing together atoms of the film that had lost a bond) and 54 bands met 91 sites and 21 converged saddles, in 16,504 force calls, until nothing was left to try.", "barrier_eV": {"r²SCAN": 3.28, "r²SCAN+rVV10": 3.28, "PBEsol": 2.67, "HSE06": 3.15, "DD-PBE0": 3.19}, "r²SCAN": {"lowest_site": {"film's_bonds_changed": {"broken": {"Si–N": 1}}, "neighbours_Å": "N 2.12, Si 2.31, Si 2.31", "cell's_moment_μB": 1.0, "guest's_Hirshfeld_moment_μB": 0.14, "highest_filled_level": {"over_the_film's_valence_edge_eV": 0.36, "share_on_the_guest": 0.12}, "lowest_empty_level": {"over_the_film's_valence_edge_eV": 1.6, "share_on_the_guest": 0.21}, "film's_strain_energy_eV": 3.47, "atoms_within_3.6_Å_of_the_guest_xyz": "N 1.95 0.48 -0.67; Si -1.76 -1.26 0.82; Si -0.59 0.04 -2.23; N -0.74 -2.03 2.06; Si 2.77 -0.97 -0.69; N 2.48 -1.70 0.82; N -0.69 3.03 -0.54; H -2.80 1.46 -0.31; Si 0.11 -0.90 3.05; N -0.64 -1.60 -2.68; Si 2.25 1.92 -1.44; N -2.04 0.91 -2.47; Si 2.40 -0.78 2.24; N -0.85 0.56 3.27; N -3.05 -0.35 1.63; H -3.46 -0.32 -0.55; H 2.15 -2.65 0.85; N -2.40 -2.62 -0.13; Si 0.67 -2.68 -2.26"}, "highest_top": {"distance_from_the_lowest_site_Å": 3.6, "film's_bonds_changed_since_then": {"broken": {"Si–N": 1, "Si–Si": 1}, "made": {"Si–N": 2}}, "neighbours_Å": "Si 2.22, N 2.42, Si 2.46, N 2.48, Si 2.55, Si 2.61", "cell's_moment_μB": 1.0, "film's_strain_energy_eV": 3.84, "atoms_within_3.6_Å_of_the_guest_xyz": "Si 1.47 -1.16 -1.19; N -2.41 0.20 0.08; Si 1.42 1.79 -0.89; N -0.60 0.51 2.35; Si -2.08 -1.48 0.09; Si 0.03 -1.17 2.33; N -0.26 2.47 -1.27; N 2.19 0.36 -1.69; Si -2.08 0.93 1.61; N -1.24 -2.00 1.51; N 2.20 -2.26 -0.12; Si 2.44 1.56 1.43; Si 1.76 -2.49 1.51; N -2.07 -2.39 -1.35; N 1.05 -2.07 -2.54; Si -1.21 3.34 -0.07; N -2.08 2.59 1.29"}, "hops": [{"top_eV": 3.28, "neighbours_at_the_top_Å": "Si 2.22, N 2.42, Si 2.46, N 2.48, Si 2.55, Si 2.61", "next_site_eV": 1.76, "neighbours_there_Å": "N 2.23, Si 2.24, Si 2.33, Si 2.94, Si 3.00", "guest_moves_Å": 4.8, "film's_largest_move_Å": 0.9, "lesser_sites_passed": 4}, {"top_eV": 2.82, "neighbours_at_the_top_Å": "Si 2.32, Si 2.40, Si 2.45, Si 2.54, N 2.64, Si 2.74", "next_site_eV": 1.36, "neighbours_there_Å": "Si 2.38, Si 2.38, Si 2.40, N 2.44, N 2.60, Si 2.73", "guest_moves_Å": 2.6, "film's_largest_move_Å": 1.2, "lesser_sites_passed": 1}, {"top_eV": 2.42, "neighbours_at_the_top_Å": "Si 2.34, Si 2.36, N 2.47, Si 2.68", "next_site_eV": 1.8, "neighbours_there_Å": "Si 2.50, N 2.63, N 2.67, Si 2.92", "guest_moves_Å": 2.2, "film's_largest_move_Å": 1.0}, {"top_eV": 3.03, "neighbours_at_the_top_Å": "N 2.37, Si 2.47, N 2.55, Si 2.80", "next_site_eV": 0.39, "neighbours_there_Å": "H 2.00, H 2.09, Si 2.26", "guest_moves_Å": 4.6, "film's_largest_move_Å": 2.7, "lesser_sites_passed": 3}, {"top_eV": 2.15, "neighbours_at_the_top_Å": "H 1.73, Si 2.27", "next_site_eV": 1.08, "neighbours_there_Å": "H 2.20, H 2.22, Si 2.53, N 2.59", "guest_moves_Å": 1.3, "film's_largest_move_Å": 2.8, "lesser_sites_passed": 1}, {"top_eV": 2.06, "neighbours_at_the_top_Å": "H 1.58, H 1.73", "next_site_eV": 0.91, "neighbours_there_Å": "H 1.60, H 1.64, Si 2.45", "guest_moves_Å": 3.1, "film's_largest_move_Å": 1.8}], "film's_bonds_changed_at_the_end": {"broken": {"Si–H": 1}, "made": {"Si–N": 1}}, "lasting_change_in_the_film_eV": 0.0}}}, "doubts": ["Some of these results are doubtful; see the notes after them."], "notes_on_the_results": {"doubts": ["At the highest top in cell 2, in r²SCAN, r²SCAN+rVV10, PBEsol, HSE06 and DD-PBE0, much of the spin lies in the film, away from the guest.", "At the lowest site in cell 2, the guest binds to or undoes a flaw of the cell's own (Si with 3 bonds), which may hold some of the charge, and may be rarer in a real film."]}, "run_times": ["further relaxations at one charge, in r²SCAN at the searches' cutoff, in our DFT code, 2 runs (125 atoms): 99 to 119 s each on one H100.", "a stretch of the search for hops, in r²SCAN at the searches' cutoff, in our DFT code, 4 runs (125 atoms): 591 to 1,499 s each on one H100.", "bands that could complete a lower chain, in r²SCAN at the searches' cutoff, in our DFT code, 2 runs (125 atoms): 33 to 105 s each on one H100.", "single points in r²SCAN, with the search for lower states, in our DFT code, 5 runs (124 to 125 atoms): 109 to 673 s each on 8 vCPUs (AMD EPYC 9755).", "single points in r²SCAN, then r²SCAN+rVV10, then PBEsol, with the search for lower states, in our DFT code, 4 runs (125 atoms): 184 to 268 s each on 8 vCPUs (AMD EPYC 9755).", "single points in HSE06, then DD-PBE0, with the search for lower states, in our DFT code, 3 runs (125 atoms): 22 to 29 s each on one H100.", "single points in HSE06, then DD-PBE0, with the search for lower states, in our DFT code (125 atoms): 611 s on 16 vCPUs (Intel Xeon 6975P-C).", "relaxations of the film with the guest taken out, in r²SCAN at the searches' cutoff, in our DFT code, 2 runs (124 atoms): 177 to 241 s each on 4 vCPUs (AMD EPYC 9755).", "searches for saddles and their ends with a learned potential, and not DFT, 2 runs (125 atoms): 356 to 385 s each on one shared H100.", "saddles from proposed paths, in r²SCAN at the searches' cutoff, in our DFT code (125 atoms): 145 s on one H100."]}